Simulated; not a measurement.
{"film": "amorphous In–Ga–Zn oxide (In:Ga:Zn = 1:2:1)", "defect": "one H in an oxygen vacancy", "series": "Single H atoms in oxygen vacancies in amorphous In–Ga–Zn oxide (In:Ga:Zn = 1:2:1), from site to site", "method": "Plane-wave PAW DFT in our DFT code, at the one k-point (¼, ¼, ¼) and at the film's own fixed lattice. r²SCAN found the structures, with the middle of a smooth cutoff at 330 eV in the searches and then at 540 eV. HSE06, DD-PBE0 and HISS are single points at those structures, at 510 eV. DD-PBE0 has 1/ε∞ = 0.287 of exact exchange, by the film's calculated ε∞, and HISS is a double range-separated hybrid. An even number of electrons was relaxed without spin, and then tested for a lower magnetic state in r²SCAN, but in the hybrids only at saddles with a narrow gap. \"HSE06, relaxed\" is no single point, but has each structure converged again in HSE06. At each charge DFT relaxed starting structures about the site, and for a full shell that stayed there a learned potential proposed more. The lowest form at the site was taken, which needn't be the lowest in the cell. Where hops were searched, it then settled, step by step, into any lower minimum that it reaches with its electrons kept, either over less than 0.2 eV or, if that minimum is no hop away, by a way no higher than its lowest hop. Values are for the settled form unless they say otherwise. Only forms with the H on metal were searched, and a hydroxyl beside trapped electrons may lie lower. Further electrons count as the defect's if a metal within 4.2 Å of the H has a good share of them, so their trap may be a new bond beside it. Some starts at −1 moved metals or an O by 1 to 3 Å to make room for one, and how fast such a form arises is unknown. The learned potential followed up only the first round of those starts, and only where that gave a new or lower form. A formation energy has the Fermi level at the conduction edge, counts O from ½O₂ and H from ½H₂ at rest, and has Kumagai and Oba's correction for a charge's images. A level (q/q′) is the Fermi level at which those charges tie. Levels are counted from the same method's conduction edge in the perfect cell, with its atoms at rest, so a negative one is in the gap and a positive one in the band. That edge is at Γ, from a 2×2×2 mesh. Electrons that spread over more than a quarter of the atoms are the band's, and give no value. Atoms' shares and charges, lengths and harmonic wavenumbers are r²SCAN's. A free energy adds the ideal gas and three modes for each atom that comes or goes, and no other change in the film's vibrations or edges. To see whether the glass itself had relaxed, each full shell's form was undone, with any missing O put back in the best of up to 25 holes. A form one hop away wasn't, and may include such a gain. It's the end of one of the lowest few hops, and others may end lower. In, Ga and Zn count as bonded to O within 2.65, 2.35 and 2.5 Å, and to H within 2.45, 2.2 and 2.25. A bond to O is broken or made if it passes that by 0.15 Å on both sides. Coordinates are in Å from the O, the vacant site, the H or the middle of two H.", "film's_making": "The film is modelled by 8 cubic, periodic and stoichiometric cells of 171 atoms, with no surface and no hydrogen of their own. A learned potential cooled each from a melt, at 10 K/ps from 1,900 to 700 K, at no pressure. r²SCAN relaxed the cells to zero pressure, though a cube keeps a shear stress of about 1 GPa, and aged them: it put a vacancy (neutral, and +2) or a proton at each O, or a hydride beside each metal atom, relaxed, undid that and relaxed again, and kept any form that was over 0.04 eV lower with no O–O or metal–metal bond. A wider search can still find lower ones. A sputtered or ALD film isn't made so, and its structure may differ.", "known_errors": "At 34 sites r²SCAN's search was repeated with twice the effort and another seed. Of their 60 forms, 49 kept their energy within 0.05 eV. Seven came out lower, by up to 0.4 eV (about 30% of r²SCAN's gap), and four higher, by up to 0.75. Forms in five compositions were relaxed again in cells eight times as large, in r²SCAN at the lower cutoff and with no new search. Some bare vacancies then gave their electrons to the band, and fell by 0.4 to 1.5 eV (30% of r²SCAN's gap or more), so the small cell can hold forms that a film wouldn't. They were all three neutral ones whose filled level lay within 0.3 eV of the conduction edge, three of 13 from there to 0.7, and seven of nine at +1 within 0.6, but none of 13 deeper forms. With electrons kept at the defect, 39 levels moved by 0.05 eV (root mean square; 4% of that gap), and 81 formation energies by 0.06, but 20 others, in which more than five atoms move over 0.5 Å, by 0.18 (15%). At the same structures, 16 r²SCAN levels differed in VASP by 0.04 eV, and 40 formation energies by 0.07 (root mean squares; 3 and 5% of the gap). From each method's conduction edge, 29 levels lay on average 0.57 eV higher in r²SCAN than in the RPA with G₀W₀'s edge, and 0.40 higher in HSE06 (19 and 14% of G₀W₀'s gap). DD-PBE0's and HISS's differed from the RPA's by 2 and 5% of it (root mean squares), though their gaps are 17% wider. Those tests were made before starts that rearrange the film were added at −1. With about twice the starts, that form's energy then stayed within 0.05 eV at 11 of 16 sites, fell at two, by up to 0.7 eV (about half of r²SCAN's gap), and rose at three, by up to 0.5. In cells eight times as large, 20 forms with two electrons trapped beside one H were relaxed again too. Five of the nine whose filled level lay over r²SCAN's conduction edge or within 0.3 eV of it gave them to the band, but none of 11 deeper ones. With their electrons kept, their levels moved by 0.05 eV (root mean square; 3% of r²SCAN's gap). ", "lab_check": "We found no measured thermodynamic level or formation energy of this defect in an amorphous film, so those and their trends with composition are unchecked. In crystalline ZnO, r²SCAN makes H on an O site a shallow donor, as is observed. Five of hydrogen's harmonic wavenumbers in crystalline ZnO and In₂O₃ were 5.3% from measured ones in r²SCAN (root mean square, with the stretches' anharmonicity taken out), which just misses our bar of 5%. This defect's two were 8% low and 5% high. HSE06's gap of amorphous InGaZnO₄ is 21% under measured ones, and DD-PBE0's and HISS's are 8 to 9% over.", "cell": {"atoms": "In18 Ga36 Zn18 O99", "side_Å": 12.93, "film's_density_g/cm³": 5.66}, "site": "cell 8, site 91 (InZn2), an O that was chosen at random, apart from its cell's others", "that_O_in_the_perfect_film": {"its_metals_(and_how_many_O_each_has)": "Zn at 1.87 Å (4 O), Zn at 1.91 Å (4 O), In at 1.99 Å (5 O)", "Bader_charge_e": -1.25, "electron's_potential_energy_over_the_mean_at_O_eV": 0.3, "atoms_within_3.5_Å_xyz": "O 0.00 0.00 0.00; Zn -1.47 -0.33 -1.11; Zn -0.53 1.35 1.24; In 1.61 -1.18 0.04; O -2.53 1.24 -0.55; O -0.12 0.33 2.95; O 0.07 2.99 0.36; O 1.31 -1.61 -2.20; O 1.80 1.59 -2.05; Ga 1.32 2.95 -0.97; O 2.23 -1.62 2.04; O -0.65 -2.72 2.04; O 3.35 -0.40 -0.85; O -1.37 -0.07 -3.21"}, "cell's_gap_eV": {"r²SCAN": 1.71, "HSE06": 2.87, "DD-PBE0": 3.94, "HISS": 3.82, "HSE06, relaxed": 2.92}, "calculated_static_permittivity_in_the_correction": 12.2, "charges": [{"charge": "+1", "starting_structures": "28", "hydrogen_is": "H on metal", "hydrogen": [{"nearest_O_Å": 2.686, "its_metals": "Zn at 1.66 Å (3 O), In at 1.87 Å (5 O)", "Bader_charge_e": -0.44}], "from_the_chosen_site_Å": 0.65, "film's_change": {"furthest_move": "O by 1.06 Å", "move_over_0.5_Å": "8 O, 1 In and 3 Zn", "bonds_broken": "3 In–O, 1 Ga–O and 5 Zn–O", "bonds_made": "2 In–O and 4 Zn–O"}, "atoms_within_3.5_Å_xyz": "H 0.00 0.00 0.00; Zn -0.93 0.95 0.99; In 0.97 -1.60 -0.03; Zn -1.76 -0.92 -1.48; O -0.11 -1.91 -1.88; O -0.48 2.65 0.16; O -0.53 -0.10 2.70; O 1.38 1.33 -2.12; O -2.79 0.57 -0.73; Ga 0.80 2.72 -1.13; O 2.76 -0.81 -1.12; O -0.52 -2.80 1.21; O 1.94 -1.93 1.87", "H's_wavenumbers_cm⁻¹": [1692, 836, 460], "formation_energy_eV": {"r²SCAN": 3.09, "HSE06": 3.19, "DD-PBE0": 3.68, "HISS": 3.8, "HSE06, relaxed": 3.22}, "of_which_the_images'_correction_in_r²SCAN_eV": 0.16, "a_lower_form_one_hop_away": {"hop": "from H on metal to a hydroxyl", "barrier_in_r²SCAN_eV": 1.29, "formation_energy_eV": {"r²SCAN": 2.62, "HSE06": 2.64, "DD-PBE0": 3.17, "HISS": 3.48, "HSE06, relaxed": 2.67}}, "to_add_for_a_free_energy_eV": {"note": "Those two gases can't be in equilibrium together. In H₂, water sets a far lower potential for O, which wasn't calculated."}}, {"charge": "0", "starting_structures": "11, of which 6 gave electrons to the conduction band", "hydrogen_is": "H on metal", "hydrogen": [{"nearest_O_Å": 2.764, "its_metals": "Zn at 1.64 Å (3 O), Zn at 1.73 Å (3 O)", "Bader_charge_e": -0.42}], "trapped_electrons": {"of_the_highest_filled_level": "In with 4 O has 35% (and gains 0.57 e)"}, "from_the_chosen_site_Å": 0.23, "film's_change": {"furthest_move": "In by 1.67 Å", "move_over_0.5_Å": "1 In and 4 O", "bonds_broken": "3 In–O", "bonds_made": "1 Ga–O and 2 Zn–O"}, "trapped_electrons'_Kohn–Sham_level_eV": {"r²SCAN": -0.91, "HSE06": -1.57, "DD-PBE0": -2.52, "HISS": -2.17, "HSE06, relaxed": -1.6}, "formation_energy_eV": {"r²SCAN": 4.23, "HSE06": 4.19, "DD-PBE0": 4.27, "HISS": 4.65, "HSE06, relaxed": 4.18}}, {"charge": "−1", "starting_structures": "64, of which 22 gave electrons to the conduction band, 3 trapped their charge elsewhere in the film and 5 went to another place or bonding", "hydrogen_is": "H on metal", "hydrogen": [{"nearest_O_Å": 2.736, "its_metals": "Zn at 1.60 Å (3 O), Zn at 1.73 Å (3 O)", "Bader_charge_e": -0.42}], "trapped_electrons": {"of_the_highest_filled_level": "In with 2 O has 35% (and gains 1.01 e)"}, "from_the_chosen_site_Å": 0.39, "film's_change": {"furthest_move": "In by 1.52 Å", "move_over_0.5_Å": "1 In and 6 O", "bonds_broken": "3 In–O and 1 Zn–O", "bonds_made": "1 In–O, 1 Ga–O and 2 Zn–O"}, "atoms_within_3.5_Å_xyz": "H 0.00 0.00 0.00; Zn -1.13 -0.18 -1.13; Zn -0.14 1.30 1.13; In 2.50 0.05 0.92; O -2.31 1.33 -0.61; O 0.23 0.36 2.89; O 0.41 2.99 0.31; O 1.60 -1.61 -2.26; O -2.22 -1.76 -1.55; O -2.64 -0.57 1.90; O -1.04 0.05 -3.20; O -0.25 -2.64 2.09; O 2.18 1.61 -2.03; O -1.85 1.84 2.18", "H's_wavenumbers_cm⁻¹": [1630, 1018, 459], "trapped_electrons'_Kohn–Sham_level_eV": {"r²SCAN": -0.56, "HSE06": -1.17, "DD-PBE0": -2.1, "HISS": -1.66, "HSE06, relaxed": -1.24}, "formation_energy_eV": {"r²SCAN": 3.86, "HSE06": 3.44, "DD-PBE0": 3.05, "HISS": 3.45, "HSE06, relaxed": 3.41}, "of_which_the_images'_correction_in_r²SCAN_eV": 0.04, "to_add_for_a_free_energy_eV": {"note": "Those two gases can't be in equilibrium together. In H₂, water sets a far lower potential for O, which wasn't calculated."}}], "level_(+1/−1)_from_the_conduction_edge_eV": {"r²SCAN": 0.39, "HSE06": 0.12, "DD-PBE0": -0.31, "HISS": -0.18, "HSE06, relaxed": 0.09}, "that_level_with_the_lower_forms_one_hop_away_eV": {"r²SCAN": 0.62, "HSE06": 0.4, "DD-PBE0": -0.06, "HISS": -0.01, "HSE06, relaxed": 0.37}, "stable_charge_at_the_conduction_edge,_before_any_hop": {"r²SCAN": "+1", "HSE06": "+1", "DD-PBE0": "−1", "HISS": "−1", "HSE06, relaxed": "+1"}, "those_methods_agree_on_it": false, "formation_energy_of_this_site's_vacancy_with_no_H,_before_any_settling_elsewhere,_by_charge_eV": {"+2": {"r²SCAN": 3.92, "HSE06": 4.21, "DD-PBE0": 5.15, "HISS": 5.19, "HSE06, relaxed": 4.25}, "0": {"r²SCAN": 3.28, "HSE06": 3.07, "DD-PBE0": 3.13, "HISS": 3.42, "HSE06, relaxed": 3.07}}, "energy_of_filling_it_from_H₂,_for_each_H,_with_electrons_at_the_conduction_edge_eV": {"from charge 0 to +1": {"r²SCAN": -0.2, "HSE06": 0.12, "DD-PBE0": 0.55, "HISS": 0.38, "HSE06, relaxed": 0.15}, "from charge +2 to +1": {"r²SCAN": -0.83, "HSE06": -1.02, "DD-PBE0": -1.47, "HISS": -1.39, "HSE06, relaxed": -1.03}}, "notes": ["At charge +1, the film doesn't go back once the defect is undone, but in r²SCAN stays 0.12 eV over where it began."], "note_on_the_runs": "A run of rough relaxations has up to four, with the time of all and the steps of the longest.", "run_times": ["rough r²SCAN relaxations of a search, in our DFT code, 26 runs (171 atoms): 32 to 723 s each on 8 vCPUs (AMD EPYC).", "relaxations with a learned potential, and not DFT, 2 runs (171 atoms): 6 to 7 s each on one shared H100.", "rough r²SCAN relaxations of a search, in our DFT code, 33 runs (171 atoms): 235 to 2,100 s each on 4 vCPUs (AMD EPYC, Intel Xeon).", "r²SCAN relaxation and single point, in our DFT code, 6 runs (171 atoms): 171 to 768 s each on 8 vCPUs (AMD EPYC, Intel Xeon).", "single points in HSE06, DD-PBE0, HISS, with the search for lower states, in our DFT code, 2 runs (171 atoms): 48 to 49 s each on one H200.", "HSE06 relaxation and single point, in our DFT code, 2 runs (171 atoms): 24 to 31 s each on one H200.", "r²SCAN force constants by finite differences, in our DFT code, 3 runs (171 atoms): 173 to 267 s each on 8 vCPUs (AMD EPYC).", "single points in HSE06, DD-PBE0, HISS, with the search for lower states, in our DFT code, 2 runs (171 atoms): 49 to 126 s each on one H100.", "HSE06 relaxation and single point, in our DFT code, 2 runs (171 atoms): 28 to 71 s each on one H100.", "the molecule O₂ in each method, in our DFT code (2 atoms): 88 s on one H200.", "the molecule H₂ in each method, in our DFT code (2 atoms): 43 s on one H200.", "single points in r²SCAN, HSE06, DD-PBE0, HISS, with the search for lower states, in our DFT code (171 atoms): 123 s on one H200.", "single points in HSE06, with the search for lower states, in our DFT code (171 atoms): 39 s on one H200."]}